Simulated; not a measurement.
{"formula": "Al5As3S3", "space_group": "Pmm2", "property": "refractive index and optical absorption", "method": {"name": "r²SCAN by independent particles, moved to HSE06's gap, without excitons, local fields, phonons or spin–orbit coupling", "program": "dft", "known_error": "In our tests on 54 crystals with direct gaps over 1.2 eV, it missed the refractive index measured below the gap by 3% on average, while Abbe numbers were about a quarter too high, and absorption near the edge was often only half the measured."}, "notes": ["The onsets share the error of HSE06's gap. In our tests on 150 semiconductors to which it gave 1 to 4 eV, HSE06 missed the measured gap by 0.3 eV on average, and was up to about 1 eV too narrow in ionic ones.", "The remaining notes are on the crystal's structure and ground state.", "The gap in r²SCAN is typically 20 to 30% too narrow, by our tests."], "values": {"refractive_index_at_long_wavelengths": 2.49, "electronic_permittivity": 6.18, "refractive_index_at_589_nm": 2.64, "refractive_index_at_589_nm_by_polarisation": {"along a": 2.64, "along b": 2.62, "along c": 2.65}, "birefringence_at_long_wavelengths": 0.017, "birefringence_at_589_nm": 0.026, "abbe_number": null, "onset_of_direct_absorption_at_1_per_μm_eV": 3.29, "onset_above_band_gap_eV": 0.98, "onset_of_direct_absorption_at_10_per_μm_eV": 4.01, "direct_absorption_at_589_nm_per_μm": 0, "efficiency_of_an_ideal_solar_cell_0.5_μm_thick_by_direct_absorption_percent": 2.7}, "structure": {"cell": {"a": 3.878, "b": 11.617, "c": 5.583}, "sites": [["Al", "1a", 0, 0, 0], ["Al", "2g", 0, 0.3462, 0.0311], ["Al", "2h", 0.5, 0.1755, 0.5045], ["As", "1c", 0.5, 0, 0.2621], ["As", "2g", 0, 0.178, 0.7641], ["S", "1b", 0, 0.5, 0.8066], ["S", "2h", 0.5, 0.3367, 0.2687]], "relaxed_in": "r²SCAN", "starting_structure": "a calculated one, made by putting other elements into a structure from the Materials Project or the Crystallography Open Database and relaxing it with the learned potential PET-OMat"}, "ground_state": {"method": "r²SCAN", "program": "dft", "energy_above_hull_meV_per_atom": 25, "magnetic_order": "none"}, "notes_on_the_results": {"notes": ["Every transition is moved up by 0.33 eV, which makes the least direct gap 2.30 eV, as in HSE06. That is also its band gap.", "The transition across r²SCAN's least direct gap, at Γ, is weak: its Kane energy 2|p|²/m is 0.04 eV, as a mean over polarisations (0.13 along a, 0.00 along b and 0.00 along c). The first transition at that point whose mean Kane energy is 1 eV or more lies 0.65 eV higher.", "Direct absorption that is under 1 per μm, but can still matter in a thick piece, begins at the least direct gap of 2.30 eV.", "Some polarisation reaches 1 per μm at 3.15 eV, and at 3.60 eV all of them do, a spread of 0.45 eV. By axis, it is first reached at 3.24 eV along a, 3.60 eV along b and 3.15 eV along c.", "Up to 9 eV, the mean ε₂, smoothed, has a peak of 15 at 5.5 eV.", "The mean index rises by 0.1231 from 656 to 486 nm, for an Abbe number of 13.3, which doesn't count, since the crystal absorbs at or near those wavelengths.", "Sunlight (AM1.5G) offers 8.9 mA/cm² above the band gap of 2.30 eV, of which a film 500 nm thick on a mirror, with no reflection at its front, absorbs 1.5. With only the radiative loss of a perfect absorber with that gap, a film's efficiency would be 2.7%."]}, "run_times": {"this_property": ["HSE06 single point with band energies (11 atoms, 32 k-points, bands at 5 k-points): 21 s on 16 vCPUs (AMD EPYC).", "r²SCAN single point with independent-particle optics, 2 runs (11 atoms, 64 k-points): 16 s (1 k-point for the optics, 19 empty bands) and 2.4 min (48 empty bands) on 4 vCPUs (AMD EPYC).", "Together these used 16 vCPU-minutes."]}}